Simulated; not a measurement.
{"material": "amorphous SiO₂/largely crystalline HfO₂ with an oxide layer of 75% Ac and 25% Ga", "family": "dipole layers between amorphous silica and largely crystalline hafnia", "design": {"dopant": "Ac", "codopant": "Ga", "share": 25}, "added_cations_1e14_per_cm2": {"Ac": 5.44, "Ga": 1.81}, "method": "Learned potentials made this structure. NEP89 quenched the two films, and PET-MAD relaxed them, and then, with every mass set to 25 u, melted the middle of the stack at 5000 K, held it at 3200 K for 4.5 ps, cooled it to 1400 K in 9 ps and then to 100 K, and relaxed it. r²SCAN at 500 eV (PAW, Γ point, dipole correction) then relaxed it for up to 12 steps, towards 0.12 eV/Å. Atoms tagged 0 stayed where the potentials put them, and those tagged 2 moved as one body. The undoped stacks' and crystalline oxides' values were calculated beforehand in the DFT code, with the same PAW files. A threshold shift is the vacuum step of a blank, which is the same stack with a layer of HfO₂, less this stack's.", "check_against_measurements": "This method missed its check: for six elements, differences between mean shifts were 0.32 V off, where 0.25 was allowed and predicting no change gives 0.44. That supports a large change's direction, and not its size. The other quantities are unchecked. No measured shift was compared for Ac. No measured shift was compared for Ga.", "limits": "There is no silicon channel, gate metal or fixed charge, and the layer was put at the interface by hand. The potentials have no explicit long-range electrostatics. PET-MAD's energies favour large dipoles more than r²SCAN's do, so it probably exaggerates differences between layers. The slab's free faces can set its gap. The melt's height is fixed by an assumed volume for each oxide, which the added thickness mostly repeats.", "note": "This is one small glass. Its step scatters from glass to glass by 0.6 to 1.2 V, depending on the layer, so only the mean of many is a prediction. A state's shares are as the DFT code divides it among the atoms, and another division would give other shares.", "zero_of_the_shifts": "The blank only adds HfO₂ to HfO₂, which should shift nothing, yet its vacuum step lies 0.26 ± 0.05 V from that of the stack with no layer, for an unknown cause. So the zero of these shifts is unsure by about that much, and those from the blank were mostly more negative than the measured ones.", "threshold_shift_of_all_cells_V": {"mean": -0.491, "standard_error": 0.072, "cells": 126, "mean_from_the_stack_with_no_layer": -0.238}, "r2SCAN": {"vacuum_step_hafnia_less_silica_eV": -0.717, "slab_gap_eV": 3.618, "highest_filled_state_shares": {"Si": 0.0, "O": 0.96, "Hf": 0.04, "Ga": 0.0, "Ac": 0.0}, "lowest_empty_state_shares": {"Si": 0.02, "O": 0.46, "Hf": 0.03, "Ga": 0.05, "Ac": 0.44}, "threshold_shift_V": -1.258, "largest_force_left_eV_per_angstrom": 0.058, "dopants": {"Ac": {"effective_coordination_number": 5.76, "oxygen_bond_angstrom": 2.52, "share_of_its_oxygens_on_Si": 0.59, "share_of_its_oxygens_on_Hf": 0.44}, "Ga": {"effective_coordination_number": 3.94, "oxygen_bond_angstrom": 1.889, "share_of_its_oxygens_on_Si": 0.29, "share_of_its_oxygens_on_Hf": 0.57}}, "Si_O_Si_bridges": 41, "oxygens_on_one_Si": 14, "O_O_bonds": 0}, "structure_from_the_learned_potentials": {"cell_angstrom": [10.5, 10.5, 30.0], "elements": "Si Si O O O Si O Si Si O O Si O O Si O O O O O O Si O O Si Si Si Si O O O Si O O O O Si O Si O O O O O Si O O O Si O O Si O Si O O Si O O O Si O Si O O O O O Si O Si O O O O Hf O Hf O Hf O O Hf O Hf Hf O O Hf O O O Hf O Hf O Hf O O O Hf O Hf O Hf Hf O Hf O O O O O O O O O O O O Hf O O O O Hf Hf O O Hf O O O Hf Hf Hf O Hf O O Hf O O O O O O Ga O O O Ac Ga Ac Ac O Ac O O O O Ac O Ac", "tags": "01101100010001111011011010111101100111011111110010010011101000001100010021211111222212222112121221111122111221211121212122121212122221222111221111111111111111111111", "positions_angstrom": [[5.265, 9.789, 6.428], [7.559, 5.757, 9.483], [1.922, 4.53, 13.716], [4.364, 3.748, 6.833], [8.644, 5.252, 10.597], [2.352, 4.1, 15.194], [2.082, 4.79, 7.483], [4.171, 7.804, 8.441], [0.012, 1.104, 7.155], [2.738, 9.219, 12.155], [4.382, 6.175, 8.161], [0.307, 8.926, 6.163], [2.952, 1.602, 7.638], [8.963, 0.261, 11.06], [8.388, 9.237, 11.095], [7.531, 4.682, 13.116], [6.745, 9.27, 10.76], [5.263, 8.869, 7.805], [9.802, 2.886, 11.11], [8.386, 8.702, 12.606], [6.665, 4.502, 8.953], [3.478, 7.909, 12.774], [1.792, 2.932, 9.379], [0.81, 10.486, 6.266], [7.122, 8.947, 16.357], [8.231, 9.89, 6.4], [1.38, 5.764, 12.791], [5.718, 7.998, 10.832], [4.028, 4.356, 15.347], [8.578, 8.789, 17.084], [0.596, 0.721, 8.653], [6.727, 3.385, 12.73], [1.972, 2.633, 15.659], [3.448, 6.298, 5.792], [4.139, 8.991, 5.502], [7.682, 2.018, 12.492], [3.088, 0.311, 11.683], [7.646, 2.184, 9.849], [2.056, 1.378, 8.971], [2.73, 6.56, 12.298], [9.187, 8.32, 10.017], [9.339, 6.039, 16.283], [6.572, 6.723, 10.357], [5.459, 2.455, 16.676], [10.042, 4.409, 10.552], [4.647, 0.484, 11.993], [1.498, 8.148, 5.372], [10.365, 4.466, 8.96], [8.587, 1.824, 11.105], [6.758, 9.815, 5.742], [2.825, 8.132, 7.583], [6.329, 3.127, 9.755], [8.307, 6.558, 8.253], [2.994, 7.885, 5.975], [4.321, 8.082, 10.011], [2.776, 0.498, 10.097], [5.497, 3.579, 15.52], [8.932, 0.849, 6.792], [0.378, 6.677, 13.63], [9.318, 9.075, 5.474], [3.603, 5.219, 7.053], [0.397, 2.699, 7.044], [4.455, 2.186, 7.439], [5.073, 0.924, 6.602], [5.901, 3.476, 11.308], [0.641, 5.126, 11.481], [5.297, 2.321, 8.838], [10.45, 8.149, 7.582], [1.056, 3.74, 8.153], [5.118, 7.914, 12.364], [9.045, 8.014, 8.411], [8.076, 9.159, 7.833], [2.141, 5.648, 24.568], [2.108, 7.107, 20.398], [9.136, 5.648, 24.565], [9.056, 8.503, 19.258], [9.141, 7.062, 20.708], [3.839, 5.849, 20.411], [2.156, 4.652, 20.911], [7.385, 0.761, 20.605], [9.13, 2.838, 24.624], [2.135, 0.397, 24.574], [0.388, 1.689, 24.202], [0.392, 0.436, 22.619], [9.157, 3.325, 19.351], [9.143, 9.527, 23.105], [9.141, 0.399, 24.576], [0.387, 3.162, 22.816], [3.889, 6.938, 24.2], [0.014, 1.853, 18.752], [4.011, 7.321, 18.769], [5.638, 8.087, 24.627], [7.362, 5.988, 20.522], [5.634, 0.397, 24.561], [2.074, 8.553, 19.004], [7.396, 0.43, 22.618], [2.139, 4.275, 23.097], [0.222, 4.602, 18.904], [0.185, 7.195, 18.721], [4.253, 1.852, 18.761], [5.681, 3.263, 19.264], [7.43, 9.998, 19.029], [9.134, 4.273, 23.099], [7.374, 5.684, 22.618], [0.42, 5.874, 20.474], [4.546, 0.504, 17.141], [7.439, 4.698, 18.815], [5.632, 4.277, 23.101], [2.141, 2.84, 24.625], [1.925, 7.829, 17.0], [2.139, 8.09, 24.626], [0.304, 9.744, 18.923], [2.12, 1.766, 20.396], [5.65, 9.811, 20.964], [7.393, 8.408, 22.815], [5.566, 7.038, 20.779], [5.634, 5.645, 24.579], [9.153, 1.839, 20.81], [3.876, 0.428, 22.613], [4.145, 4.597, 18.796], [5.639, 9.519, 23.097], [5.631, 2.838, 24.625], [6.488, 4.82, 15.977], [3.89, 8.404, 22.808], [9.134, 9.772, 20.931], [3.884, 1.688, 24.194], [3.828, 0.704, 20.524], [3.886, 3.152, 22.8], [5.625, 1.867, 20.784], [7.388, 6.937, 24.202], [0.392, 8.408, 22.805], [0.393, 5.685, 22.613], [7.381, 3.158, 22.806], [0.4, 0.642, 20.48], [0.391, 6.941, 24.196], [2.14, 9.526, 23.099], [3.893, 5.681, 22.616], [5.64, 8.533, 19.385], [2.636, 0.452, 17.03], [5.706, 4.518, 20.884], [7.384, 1.691, 24.196], [9.144, 8.088, 24.628], [7.418, 2.11, 18.943], [5.677, 9.007, 17.225], [8.96, 3.268, 17.124], [2.125, 9.774, 20.869], [3.464, 8.082, 14.378], [0.53, 6.451, 17.003], [3.939, 9.825, 18.966], [1.864, 5.197, 16.362], [7.196, 10.486, 15.759], [2.087, 3.054, 18.244], [8.08, 4.843, 16.971], [8.827, 0.92, 17.214], [8.528, 6.641, 13.885], [2.159, 1.148, 12.677], [4.092, 6.86, 16.356], [6.796, 7.921, 15.163], [5.846, 2.91, 14.048], [7.301, 7.388, 18.979], [9.08, 4.571, 20.956], [6.221, 10.335, 13.487], [4.493, 0.218, 15.144], [2.245, 0.04, 14.699]]}, "structure_after_r2SCAN": {"cell_angstrom": [10.5, 10.5, 30.0], "elements": "Si Si O O O Si O Si Si O O Si O O Si O O O O O O Si O O Si Si Si Si O O O Si O O O O Si O Si O O O O O Si O O O Si O O Si O Si O O Si O O O Si O Si O O O O O Si O Si O O O O Hf O Hf O Hf O O Hf O Hf Hf O O Hf O O O Hf O Hf O Hf O O O Hf O Hf O Hf Hf O Hf O O O O O O O O O O O O Hf O O O O Hf Hf O O Hf O O O Hf Hf Hf O Hf O O Hf O O O O O O Ga O O O Ac Ga Ac Ac O Ac O O O O Ac O Ac", "tags": "01101100010001111011011010111101100111011111110010010011101000001100010021211111222212222112121221111122111221211121212122121212122221222111221111111111111111111111", "positions_angstrom": [[5.265, 9.789, 6.428], [7.557, 5.755, 9.479], [2.008, 4.551, 13.595], [4.364, 3.748, 6.833], [8.634, 5.249, 10.595], [2.328, 3.981, 15.056], [2.082, 4.79, 7.483], [4.171, 7.804, 8.441], [0.012, 1.104, 7.155], [2.839, 9.276, 12.173], [4.382, 6.175, 8.161], [0.307, 8.926, 6.163], [2.952, 1.602, 7.638], [9.039, 0.25, 10.941], [8.453, 9.234, 11.079], [7.579, 4.554, 13.113], [6.812, 9.242, 10.737], [5.263, 8.869, 7.805], [9.822, 2.88, 11.08], [8.482, 8.768, 12.605], [6.665, 4.502, 8.953], [3.494, 7.895, 12.728], [1.799, 2.934, 9.368], [0.81, 10.486, 6.266], [7.103, 8.768, 16.255], [8.231, 9.89, 6.4], [1.432, 5.8, 12.72], [5.741, 8.012, 10.812], [4.01, 4.135, 15.255], [8.583, 8.566, 16.922], [0.596, 0.721, 8.653], [6.763, 3.282, 12.702], [1.827, 2.526, 15.435], [3.448, 6.298, 5.792], [4.139, 8.991, 5.502], [7.731, 1.932, 12.428], [3.216, 0.348, 11.641], [7.682, 2.189, 9.789], [2.056, 1.378, 8.971], [2.734, 6.602, 12.114], [9.231, 8.291, 10.007], [9.369, 5.812, 16.166], [6.559, 6.717, 10.331], [5.431, 2.26, 16.588], [10.036, 4.412, 10.547], [4.793, 0.491, 11.785], [1.498, 8.148, 5.372], [10.365, 4.466, 8.96], [8.624, 1.797, 11.037], [6.758, 9.815, 5.742], [2.825, 8.132, 7.583], [6.349, 3.114, 9.742], [8.307, 6.558, 8.253], [2.994, 7.885, 5.975], [4.339, 8.108, 9.997], [2.771, 0.483, 10.074], [5.485, 3.396, 15.452], [8.932, 0.849, 6.792], [0.47, 6.713, 13.601], [9.318, 9.075, 5.474], [3.603, 5.219, 7.053], [0.397, 2.699, 7.044], [4.455, 2.186, 7.439], [5.073, 0.924, 6.602], [5.928, 3.425, 11.292], [0.62, 5.152, 11.456], [5.297, 2.321, 8.838], [10.45, 8.149, 7.582], [1.056, 3.74, 8.153], [5.142, 7.91, 12.335], [9.045, 8.014, 8.411], [8.076, 9.159, 7.833], [2.153, 5.404, 24.436], [2.101, 6.844, 20.264], [9.149, 5.404, 24.432], [9.065, 8.248, 19.129], [9.152, 6.816, 20.588], [3.853, 5.594, 20.276], [2.179, 4.405, 20.8], [7.42, 0.511, 20.458], [9.142, 2.594, 24.492], [2.148, 0.153, 24.442], [0.4, 1.445, 24.07], [0.404, 0.192, 22.486], [9.177, 3.064, 19.222], [9.156, 9.283, 22.972], [9.154, 0.155, 24.443], [0.399, 2.918, 22.683], [3.901, 6.694, 24.068], [0.037, 1.6, 18.643], [4.011, 7.072, 18.669], [5.65, 7.843, 24.495], [7.378, 5.734, 20.39], [5.646, 0.153, 24.428], [2.109, 8.303, 18.888], [7.409, 0.186, 22.486], [2.152, 4.031, 22.964], [0.247, 4.324, 18.815], [0.169, 6.923, 18.589], [4.308, 1.593, 18.668], [5.72, 3.001, 19.144], [7.453, 9.724, 18.909], [9.146, 4.029, 22.966], [7.387, 5.44, 22.486], [0.425, 5.616, 20.342], [4.567, 0.302, 17.0], [7.475, 4.453, 18.685], [5.644, 4.033, 22.968], [2.153, 2.596, 24.492], [1.919, 7.669, 16.903], [2.151, 7.846, 24.494], [0.311, 9.496, 18.782], [2.143, 1.501, 20.267], [5.646, 9.563, 20.832], [7.405, 8.164, 22.683], [5.582, 6.79, 20.66], [5.646, 5.401, 24.446], [9.18, 1.592, 20.709], [3.889, 0.184, 22.48], [4.178, 4.341, 18.687], [5.652, 9.275, 22.965], [5.644, 2.594, 24.492], [6.463, 4.631, 15.922], [3.902, 8.16, 22.675], [9.157, 9.517, 20.808], [3.896, 1.444, 24.062], [3.855, 0.455, 20.39], [3.898, 2.908, 22.667], [5.661, 1.622, 20.682], [7.4, 6.693, 24.07], [0.404, 8.164, 22.673], [0.405, 5.441, 22.481], [7.394, 2.914, 22.673], [0.416, 0.392, 20.344], [0.404, 6.697, 24.064], [2.153, 9.282, 22.966], [3.905, 5.437, 22.484], [5.648, 8.278, 19.265], [2.65, 0.435, 16.929], [5.737, 4.268, 20.767], [7.396, 1.447, 24.064], [9.156, 7.844, 24.495], [7.453, 1.847, 18.821], [5.671, 8.738, 17.128], [8.974, 3.018, 16.99], [2.139, 9.514, 20.749], [3.422, 7.923, 14.324], [0.557, 6.293, 16.849], [3.92, 9.581, 18.812], [1.884, 5.043, 16.26], [7.122, 10.351, 15.774], [2.143, 2.82, 18.106], [8.115, 4.604, 16.837], [9.005, 0.652, 17.023], [8.592, 6.559, 13.82], [2.333, 1.216, 12.644], [4.153, 6.649, 16.219], [6.781, 7.806, 15.006], [5.877, 2.741, 13.986], [7.311, 7.13, 18.856], [9.075, 4.314, 20.837], [6.239, 10.278, 13.425], [4.423, 0.042, 15.02], [2.121, 0.021, 14.616]]}, "run_times": ["melt and quench of 2 cells with the learned potential PET-MAD, 64 runs (164 atoms): 3,773 to 7,438 s each on 4 vCPUs (AMD EPYC).", "r²SCAN relaxation, 128 runs (164 atoms): 340 to 8,489 s each on 16 vCPUs (AMD EPYC, Intel Xeon).", "HSE06 single point, 4 runs (164 atoms): 819 to 1,460 s each on 16 vCPUs (AMD EPYC)."]}